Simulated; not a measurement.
{"property": "XPS core-level shifts at a defect", "host": "monoclinic ZrO₂", "formula": "ZrO2", "space_group": "P2_1/c", "defect": "Te on a site of O", "symbol": "Te_O(0)", "charge": 0, "series": ["Core-level shifts of the host's atoms around a guest on a site of O in monoclinic ZrO₂"], "method": "Every value is calculated by DFT, and not measured, in the plane-wave PAW program VASP 6.6.1. The cell has 144 sites, on a lattice from r²SCAN in our DFT code, with one mean-value k-point, a cutoff of 410 eV and the PAW files O, Te_GW and Zr_sv. The start is the lowest state of this charge in an earlier search of many sites, shapes and spins, in r²SCAN and HSE06. Its relaxation is in the meta-GGA r²SCAN, as a closed shell. That state's bonds, charges and core levels are used to choose at most three atoms, within 5.5 Å of the defect. On that structure, r²SCAN, the screened hybrid HSE06 and the GGA PBEsol give each one's binding energy as the difference of two total energies (ΔSCF), without and with a whole core hole. Its electron leaves the cell, the valence electrons relax, and the atoms and the other core electrons are held. The hole has no spin, and there is no spin–orbit coupling. Such an energy holds a constant of the PAW file, so only its shift is given, from a reference in the same supercell. Our own code aligns each cell with the perfect one by its far atoms' core levels, and takes out the potential of a charged defect's images, as Kumagai and Oba's point charges (Phys. Rev. B 89, 195205) in the crystal's calculated static permittivity. Bader charges are from critic2, with the smooth valence density summed in the whole density's basins, so they can differ from all-electron ones. The warm-ups start from neutral atoms' density, which in a charged cell draws a harmless warning from VASP's mixer (BRMIX).", "definitions": "A positive shift is to a higher binding energy. It's that between two peaks of one sample, with one Fermi level, in the limit of few defects. A defect that moves the Fermi level also moves all the peaks together, which isn't counted. A charged defect's own potential is counted, with no screening by free carriers or by a nearby defect of the other sign. The initial-state part is from the Kohn–Sham core level in the ground state, and the screening part is the rest, which is negative where the electrons screen the hole better than at the reference. The final state is the one that an SCF with a closed shell reached, and there are no satellites, widths or intensities. Few atoms lie beside a dilute defect, so a shift doesn't show that its peak could be seen. A small v is a vacancy.", "lab_check": "This method missed its lab check, whose mark was a mean miss of 25%. On 36 shifts of a host's atom with one or two known bonds changed, r²SCAN's mean miss was 0.63 eV, or 56% of the measured shifts' mean size (59% in HSE06 and 52% in PBEsol). Of the 34 that were measured at 0.3 eV or more, it gave 33 the right sign and 1 almost no shift, but it gave the smaller shift of Si–H in silicon the wrong sign. All are lines of O, C, Si, Ge or As, so no metal's line was checked, and none was measured at a lone defect in a bulk crystal. They are of the same bond at a surface, at an interface or in a film, where its strain, screening and charge differ. Our shift was too large in 13 of the 14 where our defect was charged (mostly O–H), and too small in 15 of the 22 where it was neutral. On 6 shifts between two forms of a guest, mostly in heavily doped or implanted samples, r²SCAN's mean miss was 2.55 eV (89%), with every sign right. Most of that miss is from two shifts in SiO₂ between forms of opposite charge, which it made about 2.5 times too large.", "known_error": "In our tests in r²SCAN, a cell about twice as large moved 35 shifts at 16 charged defects by a mean 0.02 eV (1.5% of their mean size) and at most 0.08, and 12 shifts at 6 neutral ones by a mean 0.04 eV (6%) and at most 0.15, at a deep defect in silicon. A cutoff of 600 eV with harder PAW files for the light elements moved 20 shifts by a mean 0.01 eV (0.7%). Like atoms' core levels in the perfect cells differ by up to 0.04 eV, and mostly by under 0.01, so a shift of under 0.1 eV means little. Searching 47 defects again, with three times the random moves, found a state that was over 0.1 eV lower at 5 of their 154 stable charges (3%), all in oxides.", "notes": ["A list of an atom's neighbours stops at twelve or fourteen, and may skip mere contacts, so more atoms can lie within its range of lengths.", "Te's own line isn't given, as this defect is the reference for Te's other forms in this crystal."], "lines": [{"line": "Zr 3d", "atom": "Zr3", "which": "the Zr whose bonds the defect changes most, or one of several such, which is on or near a site of its own, 2.6 Å from the nearest part of the defect", "neighbours_in_r²SCAN": "6 O at 2.04 to 2.42 Å and 1 Te at 2.61 Å", "Bader_charge_in_r²SCAN_e": 2.45, "against": "the line of Zr in the perfect crystal", "shift_eV": {"r²SCAN": -0.7, "HSE06": -0.73, "PBEsol": -0.65}, "agreement_between_methods": "The three methods agree on the sign. They span 0.08 eV, or 12% of their mean size.", "parts_in_r²SCAN_eV": {"initial_state": -0.31, "screening": -0.39}, "alignment_and_images_included_in_r²SCAN_eV": 0.17, "reference_sites_in_r²SCAN": [{"neighbours": "7 O at 2.05 to 2.27 Å", "Bader_charge_e": 2.66}]}, {"line": "O 1s", "atom": "O19", "which": "of the O at and around the defect, the one with the largest initial-state shift, which is on or near a site of its own, 4.4 Å from the nearest part of the defect", "neighbours_in_r²SCAN": "4 Zr at 2.05 to 2.28 Å", "Bader_charge_in_r²SCAN_e": -1.33, "against": "the line of O on the same kind of site in the perfect crystal", "shift_eV": {"r²SCAN": 0.37, "HSE06": 0.37, "PBEsol": 0.36}, "shift_from_the_mean_line_of_all_its_sites_eV": {"r²SCAN": 0.59, "HSE06": 0.62, "PBEsol": 0.58}, "agreement_between_methods": "The three methods agree on the sign. They span 0.01 eV, or 3% of their mean size.", "parts_in_r²SCAN_eV": {"initial_state": 0.34, "screening": 0.03}, "alignment_and_images_included_in_r²SCAN_eV": 0.17, "reference_sites_in_r²SCAN": [{"is_this_atom's": true, "share": 0.5, "neighbours": "4 Zr at 2.15 to 2.27 Å", "Bader_charge_e": -1.36, "shift_from_the_mean_eV": 0.22}, {"share": 0.5, "neighbours": "3 Zr at 2.05 to 2.16 Å", "Bader_charge_e": -1.3, "shift_from_the_mean_eV": -0.22}]}, {"line": "Zr 3d", "atom": "Zr17", "which": "of the Zr at and around the defect, the one with the largest positive initial-state shift, which is on or near a site of its own, 3.4 Å from the nearest part of the defect", "neighbours_in_r²SCAN": "7 O at 2.04 to 2.37 Å and 1 Te at 3.37 Å", "Bader_charge_in_r²SCAN_e": 2.65, "against": "the line of Zr in the perfect crystal", "shift_eV": {"r²SCAN": 0.14, "HSE06": 0.16, "PBEsol": 0.13}, "agreement_between_methods": "The three methods agree on the sign. They span 0.03 eV, or 21% of their mean size.", "parts_in_r²SCAN_eV": {"initial_state": 0.26, "screening": -0.12}, "alignment_and_images_included_in_r²SCAN_eV": 0.17, "reference_sites_in_r²SCAN": [{"neighbours": "7 O at 2.05 to 2.27 Å", "Bader_charge_e": 2.66}]}], "structure_in_r²SCAN": {"shape": "One Te lies 0.95 Å from a 3-fold site of O, with 4 Zr at 2.59 to 2.91 Å and 8 O at 2.71 to 3.03 Å. The site of O that holds Te is of kind 2 of 2, which has 3 Zr at 2.05 to 2.16 Å in the perfect crystal.", "largest_force_eV_per_Å": 0.04, "triplet_above_the_closed_shell_at_this_structure_and_k_point_eV": 2.59, "nearest_and_most_shifted_atoms": {"columns": "atom, x, y and z (Å from the defect's middle), Bader charge (e), and initial-state shift (eV; O 1s and Zr 3d) from its own site in the perfect crystal, or for one of the defect's own atoms from its reference", "rows": ["Te1 0.000 0.000 0.000 -0.75 –", "Zr2 2.429 -0.753 -0.515 +2.46 -0.23", "Zr3 -1.187 2.326 0.030 +2.45 -0.31", "O4 1.102 -2.477 0.084 -1.31 -0.23", "Zr5 -0.501 -0.257 -2.767 +2.54 +0.08", "O6 -0.450 1.692 2.244 -1.30 -0.25", "O7 -2.073 1.009 -1.738 -1.37 -0.04", "Zr8 -1.372 -0.149 2.560 +2.60 +0.00", "O9 -1.660 -1.850 -1.560 -1.36 -0.08", "O10 -2.108 -1.690 1.164 -1.36 -0.18", "O11 -2.658 0.963 0.955 -1.36 -0.14", "O12 2.762 0.823 0.914 -1.35 +0.01", "O13 1.329 -1.253 -2.417 -1.31 +0.05", "O14 0.368 -1.281 2.818 -1.31 +0.03", "O15 0.696 3.113 0.255 -1.31 +0.19", "Zr16 -3.147 -0.597 -0.497 +2.65 +0.11", "Zr17 -0.865 -3.254 -0.103 +2.65 +0.26", "O18 -1.684 3.592 -1.485 -1.35 +0.25", "O19 -2.157 3.691 1.212 -1.33 +0.34", "O20 3.750 -1.894 -1.585 -1.34 +0.22"]}, "primitive_cell_Å": ["5.1534 0.0000 -0.0098", "0.0000 5.2249 0.0000", "-0.8617 0.0000 5.2606"], "supercell_matrix": [[-1, -2, -1], [1, -2, 1], [-2, 1, 1]], "nearest_image_Å": 12.5}, "run_times": ["r²SCAN relaxation in VASP, with core levels and a triplet's single point (144 atoms): 1,349 s on 16 vCPUs (Intel Xeon).", "r²SCAN relaxation of the perfect cell in VASP, with core levels and Bader charges (144 atoms): 405 s on 16 vCPUs (AMD EPYC).", "r²SCAN single point in VASP, and its Bader charges in critic2, 2 runs (144 atoms): 253 to 312 s each on 16 vCPUs (AMD EPYC).", "r²SCAN single points without a core hole and with each, in VASP, from a semilocal warm-up, 3 runs (144 atoms): 577 to 876 s each on 16 vCPUs (AMD EPYC).", "HSE06 single point without a core hole, in VASP, from a semilocal warm-up, 2 runs (144 atoms): 1,311 to 1,351 s each on 16 vCPUs (AMD EPYC).", "HSE06 single point with a core hole, in VASP, from a semilocal warm-up, 6 runs (144 atoms): 800 to 1,344 s each on 16 vCPUs (AMD EPYC).", "PBEsol single points without a core hole and with each, in VASP, from a semilocal warm-up, 3 runs (144 atoms): 239 to 992 s each on 16 vCPUs (AMD EPYC).", "PBEsol single point without a core hole, in VASP, from a semilocal warm-up (144 atoms): 140 s on 16 vCPUs (AMD EPYC)."]}